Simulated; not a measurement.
{"formula": "Fe(BF4)3", "space_group": "P6_3/m", "property": "band gap and magnetic moments under pressure", "method": {"name": "r²SCAN+U+rVV10 (U = 2.5 eV on Fe), from cells of slightly less and more volume with the shape and atoms relaxed, at 0 K", "program": "dft", "known_error": "In our tests of r²SCAN on nine mostly stiff crystals without moments, the gap's dE/d ln V was on average 1.0 eV from the measured one and its dE/dP 7 meV per GPa, though a soft crystal's error per GPa can be many times that, and those tests say nothing of a magnet's slopes."}, "notes": ["Its molecules, chains or layers are only weakly bound to one another, so the modulus, and any slope per GPa, is rough.", "The remaining notes are on the crystal's structure and ground state.", "In our tests on five chlorides and bromides, the gap in r²SCAN with a U was up to 1.5 eV too narrow. We have tested no fluoride, whose gap may be several eV too narrow.", "r²SCAN+U+rVV10 can choose the wrong magnetic order, or give one to a crystal that really has none."], "caution": "The crystal's structure or ground state is in some doubt; see the notes after the results.", "structure": {"cell": {"a": 9.124, "c": 4.926}, "sites": [["Fe", "2c", "1/3", "2/3", 0.25], ["B", "6h", 0.4032, 0.1061, 0.25], ["F", "6h", 0.2373, 0.0422, 0.25], ["F", "6h", 0.4631, -0.0039, 0.25], ["F", "12i", 0.2209, 0.7431, 0.5147]], "relaxed_in": "r²SCAN+U+rVV10 (U = 2.5 eV on Fe)", "starting_structure": "a calculated one from the Alexandria database"}, "values": {"gap_slope_with_pressure_meV_per_GPa": 61.5, "gap_slope_with_log_volume_eV": -1.03, "least_direct_gap_slope_with_log_volume_eV": -1.03, "log_moment_slope_with_log_volume": 0.0, "hydrostatic_bulk_modulus_GPa": 16.8}, "ground_state": {"method": "r²SCAN+U+rVV10", "program": "dft", "energy_above_hull_meV_per_atom": 51, "band_gap_eV": 2.85, "magnetic_order": "antiferromagnetic"}, "notes_on_the_results": {"notes": ["With 2% less and more volume (steps of 0.02 in ln V), and the shape and atoms relaxed, in the same magnetic order, the pressure changes by +0.36 and −0.31 GPa, which is a bulk modulus of 16.8 GPa. Each 1% of volume changes a by 0.54% and c by −0.08%.", "The r²SCAN+U+rVV10 gap changes by +24 meV when squeezed and by −18 meV when stretched, so dE/d ln V is −1.03 eV and dE/dP is 61.5 meV per GPa.", "The gap stays direct, so the least direct gap has nearly the same slope.", "The integral of the spin density's size, which is 0.31 μB per atom, changes by 0.00% when squeezed and by 0.00% when stretched, so d ln m/d ln V is 0.00.", "The remaining notes are on the crystal's structure and ground state.", "The crystal's relaxation moved far from the starting structure."]}, "run_times": {"this_property": ["r²SCAN+U+rVV10 relaxation in a fixed cell, 5 runs (64 atoms, 4×4×4 k-mesh, spin-polarised): from 29 s (2 steps) to 84 s (5 steps) on 16 vCPUs, summing to 4.3 min.", "r²SCAN+U+rVV10 single point with band energies, 3 runs (64 atoms, 4×4×4 k-mesh, bands at 20 k-points, spin-polarised): 35 to 65 s each on 16 vCPUs, summing to 2.8 min.", "Together these used 1.9 vCPU-hours."]}}